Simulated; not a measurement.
{"formula": "KNa2HgF8", "space_group": "P2/m", "property": "band gap", "method": {"name": "HSE06, without phonons or spin–orbit coupling, but for the values that name the coupling", "program": "dft", "known_error": "We have no test on such magnets, and in our tests on 44 magnetic insulators of 3d metals HSE06 missed the measured gap by 0.7 eV on average."}, "notes": ["Whether the gap is direct is judged in the zone of the magnetic cell, which is twice as large as the crystal's primitive cell and folds its bands.", "That is with the moments along c, and is only an estimate, since a magnet's band edges may be other states in the two methods.", "The remaining notes are on the crystal's structure and ground state.", "r²SCAN can choose the wrong magnetic order, or give one to a crystal that really has none."], "values": {"band_gap_eV": 2.65, "gap_type": "direct", "least_direct_gap_eV": 2.65, "band_gap_with_spin_orbit_eV": 2.6, "sizes_of_the_largest_moments_within_atomic_spheres_μB": {"Hg": 0.6, "F": 0.48}}, "structure": {"cell": {"a": 4.683, "b": 7.745, "c": 5.165, "beta": 92.04}, "sites": [["K", "1a", 0, 0, 0], ["Na", "2l", 0.5, 0.2735, 0.5], ["Hg", "1b", 0, 0.5, 0], ["F", "2m", 0.4782, 0, 0.3104], ["F", "2n", 0.3638, 0.5, 0.2414], ["F", "4o", 0.1252, 0.2958, 0.7672]], "relaxed_in": "r²SCAN", "starting_structure": "a calculated one from the Alexandria database"}, "ground_state": {"method": "r²SCAN", "program": "dft", "energy_above_hull_meV_per_atom": 26, "band_gap_eV": 1.3, "band_gap_with_spin_orbit_eV": 1.25, "magnetic_order": "antiferromagnetic"}, "notes_on_the_results": {"notes": ["The gap with spin–orbit coupling is HSE06's, less the 0.05 eV that the coupling takes from the gap in r²SCAN on this structure."]}, "run_times": {"this_property": ["HSE06 single point with band energies (24 atoms, 24 k-points, bands at 5 k-points, spin-polarised): 2.7 min on 16 vCPUs (Intel Xeon)."]}}